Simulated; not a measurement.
{"material": "amorphous Al₅₉Sr₂₉Hf₁₂ oxide", "nominal_atomic_percent": {"Al": 24.43, "Hf": 4.97, "O": 58.59, "Sr": 12.01}, "how_its_cells_were_made": "The learned potential PET-MAD-S 1.6 cooled 6 melts of about 100 atoms (starting temperature 3300 to 3800 K) at 73 to 83 K/ps, with its pressure corrected to DFT's, to 45% of their starting temperature, and then to 300 K in a few ps. VASP, in r²SCAN+rVV10 without spin, then relaxed each glass's atoms and volume at 0 K. Springs kept the hot anions from pairing. So fast a quench leaves more disorder than a real glass has, and the composition may really crystallise or unmix.", "cell": "Number 5 of 6. One cell's values scatter about the glass's.", "atoms_in_the_cell": {"Al": 26, "Hf": 5, "O": 61, "Sr": 12}, "structure": {"method": "A learned potential's quench, last relaxed in r²SCAN+rVV10 by our DFT code.", "cubic_cell_side_angstrom": 11.179, "positions_angstrom": {"Al": [[3.21, 5.25, 2.94], [2.94, 9.63, 6.43], [9.76, 3.99, 9.64], [0.91, 10.77, 2.15], [3.92, 3.76, 9.85], [5.79, 0.95, 3.52], [5.34, 7.35, 2.28], [3.89, 10.22, 9.18], [5.28, 4.47, 0.71], [2.48, 8.25, 2.11], [8.2, 5.75, 6.01], [4.72, 9.2, 4.32], [9.31, 10.77, 6.62], [8.22, 7.44, 1.48], [3.28, 0.99, 5.41], [4.09, 1.68, 8.02], [0.13, 8.79, 7.76], [7.56, 2.23, 1.3], [10.97, 5.9, 7.16], [6.2, 8.72, 10.6], [6.92, 10.95, 5.57], [8.45, 4.65, 0.68], [2.62, 2.03, 3.03], [1.26, 9.45, 10.63], [3.12, 6.45, 5.96], [11.01, 1.34, 4.44]], "Hf": [[5.54, 7.82, 7.21], [7.65, 8.29, 4.57], [6.82, 4.4, 9.12], [9.22, 4.67, 3.58], [1.26, 3.69, 8.76]], "O": [[7.32, 7.27, 6.45], [6.76, 1.43, 4.9], [5.16, 5.21, 10.28], [6.16, 7.74, 9.09], [1.31, 9.26, 2.91], [1.41, 6.14, 6.4], [5.95, 9.45, 6.03], [8.37, 3.06, 8.97], [6.04, 10.4, 3.83], [4.16, 2.21, 6.35], [4.91, 0.47, 9.04], [10.26, 2.93, 4.26], [10.87, 5.13, 8.75], [8.27, 5.4, 10.16], [4.64, 9.45, 10.61], [2.41, 3.71, 2.72], [3.48, 5.29, 4.68], [2.56, 4.92, 9.72], [0.63, 8.4, 9.37], [10.3, 7.49, 7.18], [4.15, 1.58, 3.75], [6.45, 7.67, 0.92], [8.21, 5.78, 1.99], [5.87, 7.61, 3.93], [4.16, 3.18, 0.35], [4.78, 5.6, 2.02], [10.13, 4.31, 0.19], [3.85, 8.99, 7.93], [7.62, 9.68, 10.44], [2.09, 0.9, 1.81], [7.63, 4.48, 4.83], [8.54, 9.97, 5.26], [2.1, 8.21, 0.4], [6.88, 3.7, 0.44], [6.2, 1.36, 1.88], [7.2, 4.91, 7.32], [4.35, 6.18, 7.21], [2.85, 2.39, 9.13], [10.77, 0.42, 2.97], [3.65, 8.09, 5.52], [10.93, 5.58, 3.24], [2.21, 6.6, 2.55], [7.79, 0.36, 7.08], [1.68, 1.58, 4.54], [11.04, 2.6, 9.63], [4.13, 8.64, 2.55], [2.32, 10.62, 9.85], [5.24, 3.12, 8.7], [8.34, 8.62, 2.74], [1.23, 9.28, 6.53], [2.95, 0.23, 7.13], [1.08, 3.06, 7.0], [8.88, 6.74, 4.58], [0.27, 10.45, 0.53], [9.55, 7.73, 0.43], [9.85, 4.98, 6.2], [3.54, 10.45, 4.92], [8.6, 1.28, 0.32], [10.1, 10.08, 8.0], [10.42, 0.78, 5.99], [8.7, 3.32, 2.09]], "Sr": [[4.09, 0.75, 0.4], [0.8, 0.68, 8.07], [9.09, 10.25, 1.14], [8.88, 7.79, 9.3], [0.07, 7.74, 4.49], [8.66, 2.68, 6.31], [3.46, 7.09, 9.71], [0.29, 6.28, 0.87], [10.82, 2.12, 0.93], [1.1, 4.14, 4.9], [7.4, 0.69, 9.41], [5.39, 4.06, 5.72]]}}, "density": {"method": "The volume that VASP's r²SCAN+rVV10 gave after the learned potential's quench.", "known_error": "It was 4% from the measured density (root mean square) in 45 oxide glasses and dense films.", "g_per_cm3": 4.3}, "thermal_conductivity": {"method": "Calculated by the harmonic theory of Allen and Feldman, in r²SCAN+rVV10 without spin, by our plane-wave PAW DFT code. That relaxed the cell's atoms again at its volume, to 0.003 eV/Å, and found its force constants by perturbation theory, at 500 eV and Γ. They were interpolated to 4×4×4 wavevectors, with the long-ranged forces of the Born charges. A mode's diffusivity sums its couplings to the others by the heat flux, and we gave that sum's delta function a Gaussian's standard deviation of 1.2 meV, which is four spacings of the lower half of the modes. The modes have Bose–Einstein statistics, and the structure is frozen at every temperature. Anharmonicity, the long free paths of sound waves, any electrons' heat and a film's interfaces are left out.", "known_error": "It usually reads low, and it failed its check on films. For about 55 bulk oxide glasses at room temperature, it gave a median 0.8 of the measured value, and 0.65 to 1.1 for eight in ten. About a quarter of those were measured as diffusivities, which we multiplied by our own heat capacities. For 19 oxide and nitride films the median was 0.8 too, but that range was 0.5 to 1.6, and it predicted the changes between one laboratory's films no better than assuming none. In–Zn and In–Ga–Zn oxides read 0.45 to 0.75, and no oxide of Hf or Zr could be checked. Other temperatures are nearly unchecked, and the cold values can be much lower still, as Si₃N₄'s was at 100 K.", "at_300_k_w_per_m_k": 0.802, "along_x_y_and_z_at_300_k_w_per_m_k": [0.805, 0.803, 0.798], "by_temperature_w_per_m_k": {"100 K": 0.382, "150 K": 0.539, "200 K": 0.655, "250 K": 0.74, "300 K": 0.802, "400 K": 0.883, "500 K": 0.929, "600 K": 0.958}}, "dielectric_response": {"method": "Perturbation theory in r²SCAN+rVV10 by our DFT code, on a shifted 2×2×2 mesh, with the ions' part from the harmonic modes at Γ. One soft mode can dominate that part in a cell.", "known_error": "These weren't themselves checked against measurements. In 356 oxide cells both constants were a median 2% above those of a method in VASP, whose static constant erred by about 25% against measured oxides. That one was 1.6 to 1.8 times too high for five of nine films with much La or Zr, and only 0.4 to 0.6 of the four highest measured constants, those of Nb₂O₅, SrTa₂O₆, LaLuO₃ and a bismuth borate.", "electronic_dielectric_constant": 2.96, "static_dielectric_constant": 10.0, "mean_born_charges_e": {"Al": 2.61, "Hf": 4.2, "O": -1.94, "Sr": 2.45}}, "run_times": ["r²SCAN+rVV10 relaxation, perturbation theory with a field and Allen–Feldman sums in our DFT code (104 atoms): 515 s on 16 vCPUs (AMD EPYC)."]}